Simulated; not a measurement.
{"formula": "Ni2In", "space_group": "P6_3/mmc", "property": "core-level shift in X-ray photoemission", "of": {"line": "Ni 2p", "reference": "NiAl, in space group 221"}, "method": {"name": "r²SCAN without spin–orbit coupling, with a core electron lifted to the Fermi level on one atom in a supercell of 48 atoms, and the valence electrons relaxed (ΔSCF). Our own script subtracts the reference crystal's result", "program": "VASP 6.6.1", "known_error": "In our tests on 43 lines of metals it missed the measured shifts by 0.3 eV on average, and Pd's and Pt's in intermetallics were about 0.6 too high."}, "notes": ["The sites of Ni are numbered as the structure lists them, and a value without a site is the mean over its atoms.", "A positive shift is a higher binding energy than the reference's. The initial-state part is from the level's depth in the ground state, and the screening part is positive where the hole is screened less well than in the reference. Satellites, vibrations and surfaces are left out.", "The level's depth is from the crystal's own cell, and the screening part from two runs of the supercell with the same settings, with the hole and without. There the hole's atom is a species of its own, and the others may have softer PAW files.", "The reference was calculated at its measured structure.", "The remaining notes are on the crystal's structure and ground state.", "A real form can lie above another if it is made at high pressure or temperature. DFT can also misrank two forms, as r²SCAN puts rutile above anatase, and hcp Co above bcc."], "caution": "The crystal's structure or ground state is in some doubt; see the notes after the results.", "structure": {"cell": {"a": 4.263, "c": 5.187}, "sites": [["Ni", "2a", 0, 0, 0], ["Ni", "2c", "1/3", "2/3", 0.25], ["In", "2d", "1/3", "2/3", 0.75]], "relaxed_in": "r²SCAN", "starting_structure": "a measured one from the Crystallography Open Database"}, "values": {"binding_energy_from_the_fermi_level_eV": 851.87, "binding_energy_shift_eV": -0.93, "initial_state_part_eV": -0.75, "screening_part_eV": -0.18, "binding_energy_from_the_fermi_level_by_site_eV": {"Ni1": 851.78, "Ni2": 851.96}, "binding_energy_shift_by_site_eV": {"Ni1": -1.02, "Ni2": -0.84}, "initial_state_part_by_site_eV": {"Ni1": -0.73, "Ni2": -0.76}, "screening_part_by_site_eV": {"Ni1": -0.29, "Ni2": -0.08}, "counted_from": "the Fermi level", "reference_counted_from": "the Fermi level"}, "ground_state": {"method": "r²SCAN", "program": "our DFT code", "energy_above_hull_meV_per_atom": 138, "magnetic_order": "none"}, "notes_on_the_results": {"notes": ["The remaining notes are on the crystal's structure and ground state.", "Another structure of this formula, one from OQMD in space group Cm, lies 65 meV per atom below the crystal."]}, "run_times": {"this_property": ["VASP, r²SCAN ground state with its core levels, 2 runs: 33 s (2 atoms, 8,788 k-points) and 69 s (6 atoms, 1,440 k-points) on 16 vCPUs (Intel Xeon).", "VASP, r²SCAN ΔSCF core-level binding energy from a ground state and a core-hole run, 3 runs: from 3.7 min (32 atoms, 4×4×4 k-mesh) to 17 min (48 atoms, 48 k-points) on 16 vCPUs, summing to 34 min.", "Together these used 9.6 vCPU-hours.", "Its runs, timed or not, include those on its reference."]}}